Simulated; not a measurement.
{"formula": "CoAl", "space_group": "Pm-3m", "property": "the elastic constants, and the bulk, shear and Young's moduli", "method": {"name": "small strains, starting from the crystal as relaxed in BEEF-vdW", "program": "VASP 6.6.1", "run_in": "BEEF-vdW", "as_run": ["VASP strained the relaxed crystal, in BEEF-vdW."], "in_general": "The cell is strained slightly along each independent direction, its atoms are relaxed, and the elastic constants are read from the stresses, in the ground state's own method and magnetic order. The moduli are Hill's means for a dense polycrystal at 0 K. They say how a perfect crystal gives at first, and nothing of when it yields or breaks. Our DFT code, VASP or ABINIT gives the forces and stresses, and our own scripts fit the constants to them. Outside our DFT code they also relax the atoms, and they correct VASP's stress for its cutoff."}, "notes": ["VASP strained the relaxed crystal, in BEEF-vdW."], "structure": {"cell": {"a": 2.858}, "sites": [["Co", "1a", 0, 0, 0], ["Al", "1b", 0.5, 0.5, 0.5]], "relaxed_in": "BEEF-vdW", "starting_structure": "a calculated one from the Open Quantum Materials Database"}, "values": {"bulk_modulus_in_GPa": 178, "shear_modulus_in_GPa": 119, "Young's_modulus_in_GPa": 292}, "notes_on_the_results": {"notes": ["Elastic constants in GPa (atoms relaxed under strains of about 2%): C₁₁ = 300, C₁₂ = 117, C₄₄ = 142.", "A polycrystal, by Hill's mean: bulk modulus 178 GPa, shear modulus 119 GPa, Young's modulus 292 GPa, Poisson's ratio 0.23."]}, "run_times": {"this_calculation": ["The learned potential PET-OMat, finite-difference Hessian to precondition DFT's relaxation, 2 runs (2 atoms): 1 s each on 4 vCPUs (AMD EPYC).", "VASP, BEEF-vdW relaxation in a fixed cell for the elastic constants, 2 runs (2 atoms, 28×28×28 k-mesh, 1 step): 2.6 to 2.7 min each on 16 vCPUs (AMD EPYC).", "Together these used 85 vCPU-minutes."]}}